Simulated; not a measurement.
{"formula": "Mg4P6N12Se", "space_group": "I-43m", "property": "band gap under pressure", "method": {"name": "r²SCAN, from cells of slightly less and more volume with the shape and atoms relaxed, at 0 K", "program": "dft", "known_error": "In our tests of r²SCAN on nine mostly stiff crystals without moments, the gap's dE/d ln V was on average 1.0 eV from the measured one and its dE/dP 7 meV per GPa, though a soft crystal's error per GPa can be many times that."}, "notes": ["The remaining notes are on the crystal's structure and ground state.", "The gap in r²SCAN is typically 20 to 30% too narrow, by our tests."], "structure": {"cell": {"a": 8.331}, "sites": [["Mg", "8c", 0.177, 0.177, 0.177], ["P", "12d", 0.25, 0.5, 0], ["N", "24g", 0.1436, 0.1436, 0.4202], ["Se", "2a", 0, 0, 0]], "relaxed_in": "r²SCAN", "starting_structure": "a guess, made by putting other elements into another crystal's structure, and relaxing or resizing it with learned potentials"}, "values": {"gap_slope_with_pressure_meV_per_GPa": 51.6, "gap_slope_with_log_volume_eV": -7.88, "least_direct_gap_slope_with_log_volume_eV": -7.91, "hydrostatic_bulk_modulus_GPa": 153}, "ground_state": {"method": "r²SCAN", "program": "dft", "energy_above_hull_meV_per_atom": 0, "band_gap_eV": 5.55, "magnetic_order": "none"}, "notes_on_the_results": {"notes": ["With 2% less and more volume (steps of 0.02 in ln V), and the shape and atoms relaxed, the pressure changes by +3.17 and −2.93 GPa, which is a bulk modulus of 153 GPa.", "The r²SCAN gap changes by +156 meV when squeezed and by −159 meV when stretched, so dE/d ln V is −7.88 eV and dE/dP is 51.6 meV per GPa.", "The least direct gap changes by +158 meV when squeezed and by −159 meV when stretched, so its dE/d ln V is −7.91 eV and its dE/dP is 51.8 meV per GPa."]}, "run_times": {"this_property": ["r²SCAN relaxation in a fixed cell, 3 runs (23 atoms, 5×5×5 k-mesh): from 9 s (1 step) to 18 s (5 steps) on 16 vCPUs (AMD EPYC), summing to 43 s.", "r²SCAN single point with band energies, 3 runs (23 atoms, 32 k-points, bands at 8 k-points): 13 to 14 s each on 4 vCPUs (AMD EPYC), summing to 41 s.", "Together these used 14 vCPU-minutes."]}}